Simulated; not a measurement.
{"formula": "TaPt6Zn", "space_group": "P4/mmm", "property": "orbital make-up of the electronic states", "method": {"name": "r²SCAN, with Löwdin's projections of the states", "program": "our DFT code", "known_error": "In our tests on 61 crystals, our DFT code and VASP agreed within 0.05 eV on a centre and 1 point on a share nine times in ten, but another choice of orbitals often changes a share by 10 to 60% of itself, and typically moves a centre by 0.1 eV, or by 0.3 for an early metal's d and 0.7 for a metal's p."}, "notes": ["Our DFT code projects the states on free atoms' orbitals, made orthogonal by Löwdin's method, and our own script averages over energy, so counts and shares are approximate.", "A shell's centre is the mean energy of the middle 80% of its filled states, over all its element's atoms, and its marks are the means around their 10% and 90% points. Its count includes its share of the bonds, so a formally empty shell has one too.", "In our tests against measurement (in arXiv:1505.05245 and arXiv:2007.11150), r²SCAN put the d states of Zn and Cd 1.6 to 3.2 eV too high.", "Energies are from the Fermi level, and states are counted down to −12 eV, or −17 for Ta 5d and Zn 3d. A shell may have gaps between its marks, so its centre is a mean and needn't be a level. Weight in a distant band can pull a mark far out, and the centre too.", "Densities of states are of both spins, and are converged to about 5%, except beside narrow peaks and in dips. Those at the Fermi level are averaged over about 0.1 eV, so beside a steep edge they take in its tail.", "The rest of the states lies in shells that aren't named, such as most elements' outer s, or in no orbital, as between the atoms. Most metals' empty p shells aren't projected on, so their neighbours' counts and shares take in part of that weight.", "These states are calculated without spin–orbit coupling, which would split Pt 5d and Ta 5d."], "values": {"filled_shells": {"Ta 5d": {"electrons_per_atom": 3.8, "centre_eV": -4.13, "lower_mark_eV": -6.9, "upper_mark_eV": -1.2}, "Pt 5d": {"electrons_per_atom": 9.0, "centre_eV": -3.7, "lower_mark_eV": -6.4, "upper_mark_eV": -1.2}, "Zn 3d": {"electrons_per_atom": 10.0, "centre_eV": -7.22, "lower_mark_eV": -7.5, "upper_mark_eV": -6.0}}, "states_at_the_fermi_level_per_eV_per_atom": 0.49, "mean_states_per_eV_per_atom_in_ranges_from_the_fermi_level": {"−1.5 to 0 eV": 0.72, "−0.3 to 0 eV": 0.63, "0 to 0.3 eV": 0.34, "0 to 1.5 eV": 0.42}, "shares_at_the_fermi_level_percent": {"Pt 5d": 82, "Ta 5d": 6, "the rest": 12}, "states_at_the_fermi_level_per_eV_per_atom_of_its_element": {"Ta 5d": 0.24, "Pt 5d": 0.54, "Zn 3d": 0.005}}, "structure": {"cell": {"a": 3.951, "c": 7.786}, "sites": [["Ta", "1a", 0, 0, 0], ["Pt", "1c", 0.5, 0.5, 0], ["Pt", "1d", 0.5, 0.5, 0.5], ["Pt", "4i", 0, 0.5, 0.2473], ["Zn", "1b", 0, 0, 0.5]], "relaxed_in": "r²SCAN", "starting_structure": "a calculated one from the Alexandria database"}, "ground_state": {"method": "r²SCAN", "program": "our DFT code", "energy_above_hull_meV_per_atom": 0, "magnetic_order": "none"}, "notes_on_the_results": {"notes": ["Within 1.5 eV of the Fermi level the density of states, per eV and atom and averaged over about 0.1 eV, is highest (1.01) at the upper end of that range. Within 1.5 eV of the Fermi level it is lowest (0.065) at +0.55 eV."]}, "run_times": {"this_property": ["Our DFT code, r²SCAN single point with density of states (8 atoms, 405 k-points, 2,601-point k-mesh for the density of states): 16 s on 16 vCPUs (AMD EPYC)."]}}